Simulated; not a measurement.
{"defect": "a dangling bond on O, backed by one Al and one H", "passivant": "Cl in place of the O", "place": "0.8 Å into the amorphous Al₂O₃ from interface 2, monolayer WSe₂ over amorphous Al₂O₃", "stack": "amorphous Al₂O₃ on monolayer WSe₂", "series": ["one dangling bond's passivants (at H218, a dangling bond on O, backed by one Al and one H) in a stack of amorphous Al₂O₃ on monolayer WSe₂, by the passivant", "Cl in place of the O on the dangling bonds in a stack of amorphous Al₂O₃ on monolayer WSe₂"], "model": "The clean cell has 220 atoms and is 13.2 × 11.4 Å in the plane. It repeats 6 Å of monolayer WSe₂ and 13 Å of amorphous Al₂O₃, with no vacuum. The periodic stack alternates unstrained monolayer WSe₂ with amorphous Al₂O₃, whose outermost O atoms are 11 Å apart, across van der Waals gaps. The oxide's faces have 2.7 H atoms per nm², in six hydroxyl groups and one water molecule that is bound to Al. The oxide was melted and quenched alone, between flat walls, on the learned potential NEP89, and then annealed on the learned potential PET-MAD, while a restraint kept the film from polarising along the normal. This one was chosen from 8 that r²SCAN+rVV10 relaxed, by their energies, gaps, built-in fields and odd coordinations. r²SCAN+rVV10 aged it by keeping whichever of 126 local disturbances lowered it, and relaxed its atoms and its period. It is one model of many possible local structures.", "method": "Plane-wave PAW DFT in our DFT code, with waves that fade out about a cutoff of 510 eV and end at 561, the one k-point (¼, ¼, ¼) and 0.01 eV of Gaussian smearing. The meta-GGA r²SCAN and the screened hybrid HSE06 each relaxed all the atoms, at a fixed lattice. In this stack r²SCAN has rVV10 and HSE06 has D3(BJ), and the others have no dispersion. In the model that corrects for periodic images, the sheet has its bulk crystal's permittivities over one layer's spacing, and a further 0.6 Å of vacuum, with smoothed edges, parts it from the insulator on each side. That width was fitted to the far atoms' potentials in 58 charged states of such stacks with glasses, and in five with h-BN. The learned potential PET-MAD, which knows no charge, relaxed 10 starts of the bare defect and 12 with the passivant, and proposed their forms. Rough neutral single points, and then the relaxed states' orbitals, suggested which charges could be stable with the Fermi level between about -1.6 and 3.2 eV on HSE06's scale below. No charge past ±4 was tried, nor past ±2 in a cell that differs from the clean one only by an O atom or an added H. r²SCAN relaxed the likeliest forms, and any that were built by rule, with the charge 0 or −1 when bare and 0 with the passivant. For the bare neutral, HSE06 also had three starts with the O pushed 0.45 Å aside. HSE06 relaxed the lowest of them, and further starts. Each charge's lowest state was then solved again with a free spin and a search for lower electronic states. A charge counts only if it stays at the defect, and its periodic images are removed by this study's own solution of Komsa and Pasquarello's model for layered dielectrics. The single points are only of the charges that HSE06 holds. So small a cell can't show a shallow level. A layer's band edges are calculated apart, in the same functional on a k-mesh, and lined up by the potential at its inner atoms. They are the bulk material's, and lack a thin layer's confinement, though a monolayer's are those of the lone sheet. A crystal's have r²SCAN's shift from spin–orbit coupling, which nothing else has, and a glass's lie in the tails of its bands. No energy has vibrations or temperature.", "known_errors": "Against 10 measured activation energies of H₂'s reaction with dangling bonds and of the H's loss, with zero-point terms, HSE06 was 0.35 eV off on average (16% of their size). That missed our marks, but beat predicting no change between like cases. The others' mean misses were: HISS 0.36 eV (17%), r²SCAN 0.39 eV (18%). At the Si and Ge of a channel, its barriers counted from H₂ in the gas were on average 0.33 eV too low (21%), and its energies to free an H atom 0.48 eV too high (18%). Some of the measured barriers count from H₂ dissolved in the oxide, which could move that first error by 0.1 eV (6%) either way. Those are all in Si, SiGe, SiC or SiO₂, and no other material's, passivant's or step's energy was checked. r²SCAN's anharmonic X–H stretches were on average 2.6% from 12 measured ones, some of them on free surfaces. That failed our check, as it did no better between like cases than predicting no change. Against 10 measured levels of dangling bonds at Si and SiC under SiO₂, HSE06 was 0.58 eV off on average (28% of the gap). That failed our check, as it did no better between like cases than predicting no change. On Si its +1/0 levels were on average 0.31 eV too low (28%), and its 0/−1 levels 0.13 eV too high (12%). On SiC those of a C adatom over a second-layer C, which may not be the measured centre, were 2.01 eV too high (62%). Against 46 measured levels of main-group defects in bulk crystals, placed in the middle of such stacks' channels, HSE06 gave a value for 43, and was 0.13 eV off on average (7% of the gap). That missed our marks, but beat predicting no change between like cases. Against 24 measured levels of transition metals placed likewise, HSE06 was 0.18 eV off on average (13% of the gap). That passed our check. Against 9 measured levels in insulators, which are less surely assigned, HSE06 gave a value for 7, and was 0.54 eV off on average (8% of the insulator's calculated gap), mostly too low. That missed our marks, but beat predicting no change between like cases. Against 36 measured valence offsets at insulators, HSE06 was 0.73 eV off on average (36% of their size), mostly too low. That missed our marks, but beat predicting no change between like cases. HSE06's isotropic hyperfine couplings were a median of 22% from 9 measured ones. That missed our marks, but beat predicting no change between like cases. A 4×4 k-mesh moved r²SCAN's formation energies of seven defects by up to 0.03 eV (about 1%) in a stack on Si that is 12 Å wide, and a Si vacancy's by 0.18 eV (about 5%) in one of 11 Å. The search for forms had one round unless the method says two, and it can miss a lower one, above all in a glass. After one round, a harder search put some charge over 0.1 eV lower in r²SCAN in 18 of 70 random defects, by 0.55 eV on average (19% of those formation energies) and up to 1.3. After two, a third round did so in 8 of 50 others, by 0.47 eV on average (23% of those formation energies) and up to 1.0. A state with fewer than two unpaired electrons had our DFT code's light search for lower electronic states, and its standard one lowered none of 180 such states. In 139 defects, VASP's r²SCAN levels on the same structures differed by 0.02 eV on average (0.8% of the first layer's HSE06 gap). In 73 cases drawn at random, a wider search from another seed found a passivated form over 0.1 eV lower in r²SCAN for 21, by up to 3.44 eV (74% of its binding energy). In 69 cases, VASP's r²SCAN binding energy on the same structures differed by 0.03 eV on average (0.5%).", "notes": ["Bare: None of the other charges that were tried gave HSE06 a deep level in that range. This cell can't show a shallow level.", "Bare: The defect may have further levels in its own layer's wider gap, since a charge whose orbital lies in the bands of monolayer WSe₂ can't be kept on it here.", "With the passivant: No other charge was run, as no form had an orbital at the defect that could take one in that range. This cell can't show a shallow level.", "With the passivant: The defect may have further levels in its own layer's wider gap, since a charge whose orbital lies in the bands of monolayer WSe₂ can't be kept on it here."], "conventions": "Edges, levels and orbitals count from each functional's own valence edge of monolayer WSe₂, where that layer comes nearest to the bare defect. A built-in field makes that edge vary with depth, which moves any energy that changes the charge. A binding energy is what it takes to remove the passivant, and a reaction energy is negative where passivation gives energy off. An energy at an edge or at mid-gap has the Fermi level there in monolayer WSe₂, and each defect in its lowest held charge. Atoms keep their numbers in the clean stack, added ones follow those, and z runs across the layers. Each near atom is at its periodic image nearest the defect, so a bond may cross the cell's edge. An IAO charge is an atom's charge in our DFT code's intrinsic atomic orbitals.", "band_edges_eV": {"HSE06": {"monolayer WSe₂": {"valence": 0.0, "conduction": 1.75}, "amorphous Al₂O₃": {"valence": -2.22, "conduction": 3.22}}, "HISS": {"monolayer WSe₂": {"valence": 0.0, "conduction": 1.82}, "amorphous Al₂O₃": {"valence": -2.81, "conduction": 3.7}}, "TASK": {"monolayer WSe₂": {"valence": 0.0, "conduction": 1.49}, "amorphous Al₂O₃": {"valence": -1.67, "conduction": 4.44}}, "r²SCAN": {"monolayer WSe₂": {"valence": 0.0, "conduction": 1.41}, "amorphous Al₂O₃": {"valence": -1.54, "conduction": 2.75}}}, "reaction_energy_at_mid-gap_eV": {"exchanging atoms with Cl₂ molecules and O₂ molecules": {"HSE06": 0.58, "HISS": 0.98, "r²SCAN": 0.99}}, "effect on the gap of monolayer WSe₂": {"bare, it has the charge −1 across the gap, as a fixed charge or an ionised acceptor; with the passivant, it is neutral across the gap": ["HSE06", "HISS", "r²SCAN"]}, "lowest_held_charges_as_the_Fermi_level_rises_through_that_gap": {"bare": {"HSE06": ["−1"], "HISS": ["−1"], "TASK": ["−1"], "r²SCAN": ["−1"]}, "passivated": {"HSE06": ["0"], "HISS": ["0"], "r²SCAN": ["0"]}}, "charge_transition_levels_eV": {"bare": "No deep level was found.", "passivated": "No deep level was found."}, "agreement_of_the_functionals": {"all_give_the_reaction_with_the_elements_one_sign": true, "all_give_one_effect_on_the_gap": true}, "bare_at_mid-gap_in_HSE06": [{"charge": "−1", "net_spin_moment_mu_B": 0, "atoms": [{"atom": "O162", "bonds_angstrom": {"H217": 0.964, "Al68": 1.748}, "bond_angles_degrees": [107.4], "iao_charge": -0.91, "iao_charge_in_the_clean_stack": -0.67}], "largest_move_of_a_host_atom_angstrom": {"within 5 Å": 0.36, "beyond": 0.07}, "included_correction_for_periodic_images_eV": 0.13}], "passivated_in_HSE06": [{"charge": "0", "net_spin_moment_mu_B": 0, "atoms": [{"atom": "Cl221", "bonds_angstrom": {"Al68": 2.182}, "iao_charge": -0.39}, {"atom": "O161", "bonds_angstrom": {"H217": 0.966, "Al60": 1.743}, "bond_angles_degrees": [121.1], "iao_charge": -0.84, "iao_charge_in_the_clean_stack": -0.87}, {"atom": "H219", "bonds_angstrom": {"O134": 1.028}, "iao_charge": 0.39, "iao_charge_in_the_clean_stack": 0.37}], "new_bonds_angstrom": {"Al68–Cl221": 2.18, "O134–H219": 1.03, "O161–H217": 0.97}, "broken_bonds_angstrom": {"O161–H219": 1.52}, "largest_move_of_a_host_atom_angstrom": {"within 5 Å": 1.13, "beyond": 0.64}, "included_correction_for_periodic_images_eV": -0.01, "near_atoms_angstrom": {"Cl221": [0.0, 0.0, 0.0], "Al68": [0.45, -0.56, -2.06], "H217": [-2.3, 0.22, -0.04], "O166": [-0.19, 1.22, -2.5], "Se5": [-1.11, 1.13, 2.48], "O187": [-0.77, -1.88, -2.16], "Se3": [0.59, -1.78, 2.42], "O195": [1.71, -1.92, -1.67], "O122": [2.35, 1.49, -1.31], "O161": [-3.06, 0.78, -0.24], "Al82": [1.07, 2.45, -1.96], "H219": [-2.5, 2.19, -0.31], "Se11": [2.22, 1.08, 2.38], "H220": [-1.38, 3.37, -0.66], "Al101": [0.4, -3.24, -2.17], "O134": [-2.34, 3.17, -0.59], "O196": [1.13, -0.52, -3.84], "Al60": [-4.08, 0.48, -1.62]}}], "higher_forms_with_the_passivant": {"charge 0": {"HSE06": [{"eV_higher": 0.13, "net_spin_moment_mu_B": 0, "new_bonds_angstrom": {"Al51–O175": 1.86, "Al62–O122": 1.9, "Al68–Cl221": 2.25, "Al99–O123": 2.1, "O134–H219": 1.02, "O161–H217": 0.96}, "broken_bonds_angstrom": {"Al51–O172": 2.55, "O161–H219": 1.53}}], "r²SCAN": [{"eV_higher": 0.07, "net_spin_moment_mu_B": 0, "new_bonds_angstrom": {"Al51–O175": 1.87, "Al62–O122": 1.9, "Al68–Cl221": 2.26, "Al99–O123": 2.15, "O134–H219": 1.02, "O161–H217": 0.96}, "broken_bonds_angstrom": {"Al51–O172": 2.52, "O161–H219": 1.52}}]}}, "run_times": ["r²SCAN relaxation in our DFT code, 6 runs (219 to 220 atoms): 133 to 517 s each on 16 vCPUs (AMD EPYC, Intel Xeon, Intel Xeon 6975P-C).", "search of the defect's forms with the learned potential PET-MAD, 2 runs (219 atoms): 194 to 218 s each on 16 vCPUs (AMD EPYC).", "r²SCAN single point with a search for lower states in our DFT code, 2 runs (219 to 220 atoms): 331 to 623 s each on 16 vCPUs (AMD EPYC, AMD EPYC 9755).", "r²SCAN rough single points on the proposed forms in our DFT code, 3 runs (219 atoms): 56 to 137 s each on 16 vCPUs (AMD EPYC 9755, Intel Xeon, Intel Xeon 6975P-C).", "HSE06 relaxation in our DFT code (220 atoms): 34 s on one H200.", "HSE06 single point with a search for lower states in our DFT code (220 atoms): 45 s on one H200.", "HSE06 relaxation in our DFT code, 3 runs (219 atoms): 647 to 2,624 s each on 16 vCPUs (AMD EPYC, Intel Xeon 6975P-C).", "HSE06 single point with a search for lower states in our DFT code (219 atoms): 2,244 s on 32 vCPUs (Intel Xeon).", "HSE06 relaxation in our DFT code, 5 runs (219 atoms): 19 to 64 s each on one H100.", "HISS single point with a search for lower states in our DFT code (219 atoms): 943 s on 32 vCPUs (AMD EPYC).", "HISS single point with a search for lower states in our DFT code, 2 runs (219 to 220 atoms): 63 to 72 s each on one H100.", "TASK single point with a search for lower states in our DFT code, 2 runs (219 to 220 atoms): 304 to 440 s each on 16 vCPUs (AMD EPYC, Intel Xeon 6975P-C).", "r²SCAN relaxation in our DFT code, 4 runs (219 to 220 atoms): 16 to 25 s each on one H100.", "r²SCAN single point with a search for lower states in our DFT code (219 atoms): 20 s on one H100.", "HSE06 single point with a search for lower states in our DFT code (219 atoms): 49 s on one H100."]}